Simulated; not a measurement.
{"formula": "BaIr2P2", "space_group": "I4/mmm", "property": "orbital make-up of the electronic states", "method": {"name": "r²SCAN, with Löwdin's projections of the states", "program": "our DFT code", "known_error": "In our tests on 61 crystals, our DFT code and VASP agreed within 0.05 eV on a centre and 1 point on a share nine times in ten, but another choice of orbitals often changes a share by 10 to 60% of itself, and typically moves a centre by 0.1 eV, or by 0.3 for an early metal's d and 0.7 for a metal's p."}, "notes": ["Our DFT code projects the states on free atoms' orbitals, made orthogonal by Löwdin's method, and our own script averages over energy, so counts and shares are approximate.", "A shell's centre is the mean energy of the middle 80% of its filled states, over all its element's atoms, and its marks are the means around their 10% and 90% points. Its count includes its share of the bonds, so a formally empty shell has one too.", "Energies are from the Fermi level, and states are counted down to −12 eV, or −17 for Ba 5p and P 3p. A shell may have gaps between its marks, so its centre is a mean and needn't be a level. Weight in a distant band can pull a mark far out, and the centre too.", "Densities of states are of both spins, and are converged to about 5%, except beside narrow peaks and in dips. Those at the Fermi level are averaged over about 0.1 eV, so beside a steep edge they take in its tail.", "The rest of the states lies in shells that aren't named, such as most elements' outer s, or in no orbital, as between the atoms. Most metals' empty p shells aren't projected on, so their neighbours' counts and shares take in part of that weight.", "The empty d shell of Ba is projected on for the shares, and not for the counts.", "The d shell of Ba is wide enough to take in part of the neighbours' states, so its weight at the Fermi level can be too high.", "These states are calculated without spin–orbit coupling, which would split Ba 5p and Ir 5d.", "The remaining notes are on the crystal's structure and ground state.", "A real form can lie above another if it is made at high pressure or temperature. DFT can also misrank two forms, as r²SCAN puts rutile above anatase, and hcp Co above bcc."], "structure": {"cell": {"a": 3.958, "c": 12.758}, "sites": [["Ba", "2a", 0, 0, 0], ["Ir", "4d", 0, 0.5, 0.25], ["P", "4e", 0, 0, 0.3504]], "relaxed_in": "r²SCAN", "starting_structure": "a measured one from the Crystallography Open Database"}, "values": {"filled_shells": {"Ba 5p": {"electrons_per_atom": 6.0, "centre_eV": -14.24, "lower_mark_eV": -14.8, "upper_mark_eV": -13.1}, "Ir 5d": {"electrons_per_atom": 7.8, "centre_eV": -4.16, "lower_mark_eV": -6.8, "upper_mark_eV": -1.9}, "P 3p": {"electrons_per_atom": 3.8, "centre_eV": -5.14, "lower_mark_eV": -7.8, "upper_mark_eV": -1.5}}, "states_at_the_fermi_level_per_eV_per_atom": 0.49, "mean_states_per_eV_per_atom_in_ranges_from_the_fermi_level": {"−1.5 to 0 eV": 0.29, "−0.3 to 0 eV": 0.47, "0 to 0.3 eV": 0.51, "0 to 1.5 eV": 0.68}, "shares_at_the_fermi_level_percent": {"Ir 5d": 29, "Ba 5d": 28, "P 3p": 25, "the rest": 18}, "states_at_the_fermi_level_per_eV_per_atom_of_its_element": {"Ba 5d": 0.68, "Ir 5d": 0.36, "P 3p": 0.31}}, "ground_state": {"method": "r²SCAN", "program": "our DFT code", "energy_above_hull_meV_per_atom": 28, "magnetic_order": "none"}, "notes_on_the_results": {"notes": ["Within 1.5 eV of the Fermi level the density of states, per eV and atom and averaged over about 0.1 eV, is highest (1.20) at +1.05 eV. It stays above half of that from +0.63 to +1.33 eV. Within 1.5 eV of the Fermi level it is lowest (0.19) at −0.85 eV.", "The remaining notes are on the crystal's structure and ground state.", "The crystal lies 28 meV per atom above another structure of this formula, one from Alexandria in space group C2/c."]}, "run_times": {"this_property": ["Our DFT code, r²SCAN single point with density of states, 2 runs (5 atoms, 9×9×9 k-mesh, 17×17×17 k-mesh for the density of states): 20 to 23 s each on 4 vCPUs (AMD EPYC).", "Of these, the runs added for the analysis of the shells (methods run: r²SCAN) used 80 vCPU-seconds.", "Of these, the runs added for the analysis of the Fermi level (methods run: r²SCAN) used 92 vCPU-seconds.", "A calculation may also rest on runs that weren't added for it."]}}